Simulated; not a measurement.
{"formula": "PbCdIn2Br6", "space_group": "P4mm", "property": "spin–orbit splittings at the band edges", "method": {"name": "r²SCAN with spin–orbit coupling", "program": "dft", "known_error": "In our tests on 11 semiconductors with no atom heavier than tellurium, r²SCAN's split-off energies were typically 5% under the measured ones (in Carrier and Wei, arXiv:cond-mat/0403409), while its gaps are usually too narrow, and its spin splittings have had only one test against measurement (Sakano et al., arXiv:1205.3005)."}, "notes": ["The bands, and so the gap, were made self-consistent with spin–orbit coupling, with no atom moved.", "Coordinates of k are in the reciprocal axes of the conventional cell.", "The remaining notes are on the crystal's structure and ground state.", "Without spin–orbit coupling, the gap in r²SCAN+rVV10 of a halide of Tl or Pb is typically about 10% too narrow.", "With spin–orbit coupling a gap in r²SCAN+rVV10 is usually too narrow, so it needn't be nearer the real one than the gap without."], "caution": "The crystal's structure or ground state is in some doubt; see the notes after the results.", "structure": {"cell": {"a": 7.766, "c": 6.037}, "sites": [["Pb", "1a", 0, 0, 0], ["Cd", "1b", 0.5, 0.5, 0.0137], ["In", "2c", 0.5, 0, 0.5806], ["Br", "1a", 0, 0, 0.4725], ["Br", "1b", 0.5, 0.5, 0.4379], ["Br", "4d", 0.2618, 0.2618, 0.8855]], "relaxed_in": "r²SCAN+rVV10", "starting_structure": "a calculated one from the Alexandria database"}, "values": {"r²SCAN_gap_without_the_coupling_eV": 2.63, "r²SCAN_gap_with_the_coupling_eV": 2.22, "valence_top_at": "near k = (0.46, 0.46, 0.5)", "conduction_bottom_at": "near k = (0.17, 0, 0.5)", "valence_spin_splitting_meV": 23, "valence_spin_splitting_coefficient_α_eV_Å": 0.25, "conduction_spin_splitting_meV": 180, "conduction_spin_splitting_coefficient_α_eV_Å": 0.7}, "ground_state": {"method": "r²SCAN+rVV10", "program": "dft", "energy_above_hull_meV_per_atom": 105, "magnetic_order": "none"}, "notes_on_the_results": {"notes": ["Without the coupling, neither edge is a threefold level that lies clear of the other bands, so no split-off energy is given.", "Spins at the valence edge: the band's two branches lie 23 meV apart. The edge lies 0.048 Å⁻¹ from A, where time reversal makes them meet, and 5.3 meV higher than the band there. Near A they part by 2αk, with a linear coefficient α of 0.25 eV Å across [0 0 1] and next to nothing along it. The spins circle round the point at right angles to k, in Rashba's pattern. Their component along any one axis makes up at most 50% of their squared length, with each direction of k weighted by its splitting squared. Rashba's pattern makes up 100% of the spins' squared length, with the same weights.", "Spins at the conduction edge: the band's two branches lie 175 meV apart. The edge lies 0.135 Å⁻¹ from Z, where time reversal makes them meet, and 37 meV lower than the band there. Near Z they part by 2αk, with a linear coefficient α of 0.70 eV Å across [0 0 1] and next to nothing along it. The spins circle round the point at right angles to k, in Rashba's pattern. Their component along any one axis makes up at most 50% of their squared length, with each direction of k weighted by its splitting squared. Rashba's pattern makes up 100% of the spins' squared length, with the same weights.", "The remaining notes are on the crystal's structure and ground state.", "The crystal's strongest bonds, judged by their lengths, formed layers before its relaxation, and now form a three-dimensional network."]}, "run_times": {"this_property": ["r²SCAN single point, 2 runs (10 atoms): 4 s (36 k-points) and 6 s (108 k-points) on 4 vCPUs (AMD EPYC).", "r²SCAN single point with band energies, 2 runs (10 atoms, 36 k-points): 6 s (bands at 16 k-points) and 9 s (bands at 37 k-points) on 4 vCPUs (AMD EPYC).", "r²SCAN+SOC single point with band energies (10 atoms, 36 k-points, with a search for the band edges over many further k-points): 69 s on 16 vCPUs (Intel Xeon).", "Together these used 20 vCPU-minutes."]}}